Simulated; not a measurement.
{"formula": "Sr2PtCu3Sb4", "space_group": "P-4m2", "property": "orbital make-up of the electronic states", "method": {"name": "r²SCAN, with Löwdin's projections of the states", "program": "our DFT code", "known_error": "In our tests on 61 crystals, our DFT code and VASP agreed within 0.05 eV on a centre and 1 point on a share nine times in ten, but another choice of orbitals often changes a share by 10 to 60% of itself, and typically moves a centre by 0.1 eV, or by 0.3 for an early metal's d and 0.7 for a metal's p."}, "notes": ["Our DFT code projects the states on free atoms' orbitals, made orthogonal by Löwdin's method, and our own script averages over energy, so counts and shares are approximate.", "A shell's centre is the mean energy of the middle 80% of its filled states, over all its element's atoms, and its marks are the means around their 10% and 90% points. Its count includes its share of the bonds, so a formally empty shell has one too.", "Energies are from the Fermi level, and states are counted down to −12 eV, or −17 for Sb 5s and Sb 5p. A shell may have gaps between its marks, so its centre is a mean and needn't be a level. Weight in a distant band can pull a mark far out, and the centre too.", "Densities of states are of both spins, and are converged to about 5%, except beside narrow peaks and in dips. Those at the Fermi level are averaged over about 0.1 eV, so beside a steep edge they take in its tail.", "The rest of the states lies in shells that aren't named, such as most elements' outer s, or in no orbital, as between the atoms. Most metals' empty p shells aren't projected on, so their neighbours' counts and shares take in part of that weight.", "The empty d shell of Sr is projected on for the shares, and not for the counts.", "The d shell of Sr is wide enough to take in part of the neighbours' states, so its weight at the Fermi level can be too high.", "These states are calculated without spin–orbit coupling, which would split Pt 5d and Sb 5p."], "structure": {"cell": {"a": 4.63, "c": 10.571}, "sites": [["Sr", "2g", 0, 0.5, 0.2386], ["Pt", "1a", 0, 0, 0], ["Cu", "1b", 0.5, 0.5, 0], ["Cu", "2g", 0, 0.5, 0.6283], ["Sb", "1c", 0.5, 0.5, 0.5], ["Sb", "1d", 0, 0, 0.5], ["Sb", "2g", 0, 0.5, 0.8712]], "relaxed_in": "r²SCAN", "starting_structure": "a calculated one from the Alexandria database"}, "values": {"filled_shells": {"Pt 5d": {"electrons_per_atom": 9.3, "centre_eV": -3.32, "lower_mark_eV": -4.9, "upper_mark_eV": -1.3}, "Cu 3d": {"electrons_per_atom": 9.8, "centre_eV": -3.33, "lower_mark_eV": -4.3, "upper_mark_eV": -2.3}, "Sb 5s": {"electrons_per_atom": 1.7, "centre_eV": -9.77, "lower_mark_eV": -11.4, "upper_mark_eV": -3.8}, "Sb 5p": {"electrons_per_atom": 4.0, "centre_eV": -3.45, "lower_mark_eV": -5.9, "upper_mark_eV": -0.8}}, "states_at_the_fermi_level_per_eV_per_atom": 0.37, "mean_states_per_eV_per_atom_in_ranges_from_the_fermi_level": {"−1.5 to 0 eV": 0.45, "−0.3 to 0 eV": 0.33, "0 to 0.3 eV": 0.37, "0 to 1.5 eV": 0.24}, "shares_at_the_fermi_level_percent": {"Sb 5p": 51, "Sr 4d": 14, "Pt 5d": 12, "Cu 3d": 10, "Sb 5s": 4, "the rest": 9}, "states_at_the_fermi_level_per_eV_per_atom_of_its_element": {"Sr 4d": 0.25, "Pt 5d": 0.43, "Cu 3d": 0.13, "Sb 5s": 0.035, "Sb 5p": 0.47}}, "ground_state": {"method": "r²SCAN", "program": "our DFT code", "energy_above_hull_meV_per_atom": 99, "magnetic_order": "none"}, "notes_on_the_results": {"notes": ["Within 1.5 eV of the Fermi level the density of states, per eV and atom and averaged over about 0.1 eV, is highest (0.55) at −1.40 eV. Within 1.5 eV of the Fermi level it is lowest (0.16) at +1.10 eV."]}, "run_times": {"this_property": ["Our DFT code, r²SCAN single point with density of states, 2 runs (10 atoms, 256 k-points, 1,372-point k-mesh for the density of states): 62 s to 2.0 min each on 16 vCPUs (Intel Xeon).", "Of these, the runs added for the analysis of the shells (methods run: r²SCAN) used 17 vCPU-minutes.", "Of these, the runs added for the analysis of the Fermi level (methods run: r²SCAN) used 33 vCPU-minutes.", "A calculation may also rest on runs that weren't added for it."]}}